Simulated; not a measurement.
{"material": "amorphous SiO₂/largely crystalline HfO₂ with an oxide layer of 75% Gd and 25% V", "family": "dipole layers between amorphous silica and largely crystalline hafnia", "design": {"dopant": "V", "codopant": "Gd", "share": 75}, "added_cations_1e14_per_cm2": {"Gd": 5.44, "V": 1.81}, "method": "Learned potentials made this structure. NEP89 quenched the two films, and PET-MAD relaxed them, and then, with every mass set to 25 u, melted the middle of the stack at 5000 K, held it at 3200 K for 4.5 ps, cooled it to 1400 K in 9 ps and then to 100 K, and relaxed it. r²SCAN in VASP at 420 eV (PAW, Γ point, dipole correction) then relaxed it for up to 12 steps, towards 0.12 eV/Å. Atoms tagged 0 stayed where the potentials put them, and those tagged 2 moved as one body. A threshold shift is the vacuum step of a blank, which is the same stack with a layer of HfO₂, less this stack's. The learned potential is poor for open 4f shells, so it melted Y in place of Gd, and only the DFT relaxation tells the two apart. There Gd is trivalent, with its 4f electrons held in the core, so their levels are left out of the gap. Our DFT code has no PAW file of Eu, Gd or Yb with 4f in the core, so VASP calculated these cells. The undoped ones are our DFT code's.", "check_against_measurements": "This method missed its check: for six elements, differences between mean shifts were 0.32 V off, where 0.25 was allowed and predicting no change gives 0.44. That supports a large change's direction, and not its size. The other quantities are unchecked. Measured with Gd alone, in other stacks: about −0.35 V from a cap of unknown dose, though +0.11 V without the gate's silicon overlayer (Caraveo-Frescas et al., Applied Physics Letters, 2012). No measured shift was compared for V.", "limits": "There is no silicon channel, gate metal or fixed charge, and the layer was put at the interface by hand. The potentials have no explicit long-range electrostatics. PET-MAD's energies favour large dipoles more than r²SCAN's do, so it probably exaggerates differences between layers. The slab's free faces can set its gap. The melt's height is fixed by an assumed volume for each oxide, which the added thickness mostly repeats.", "note": "This is one small glass. Its step scatters from glass to glass by 0.6 to 1.2 V, depending on the layer, so only the mean of many is a prediction. A state's shares are of its weight inside VASP's PAW spheres, and another division would give other shares.", "zero_of_the_shifts": "The blank only adds HfO₂ to HfO₂, which should shift nothing, yet its vacuum step lies 0.26 ± 0.05 V from that of the stack with no layer, for an unknown cause. So the zero of these shifts is unsure by about that much, and those from the blank were mostly more negative than the measured ones.", "threshold_shift_of_all_cells_V": {"mean": -0.349, "standard_error": 0.066, "cells": 128, "mean_from_the_stack_with_no_layer": -0.084}, "r2SCAN": {"vacuum_step_hafnia_less_silica_eV": -0.825, "slab_gap_eV": 2.806, "highest_filled_state_shares": {"O": 0.91, "Si": 0.0, "Hf": 0.08, "Gd": 0.01, "V": 0.0}, "lowest_empty_state_shares": {"O": 0.18, "Si": 0.0, "Hf": 0.02, "Gd": 0.03, "V": 0.77}, "threshold_shift_V": -0.54, "largest_force_left_eV_per_angstrom": 0.173, "dopants": {"Gd": {"effective_coordination_number": 5.25, "oxygen_bond_angstrom": 2.28, "share_of_its_oxygens_on_Si": 0.38, "share_of_its_oxygens_on_Hf": 0.42}, "V": {"effective_coordination_number": 3.9, "oxygen_bond_angstrom": 1.722, "share_of_its_oxygens_on_Si": 0.0, "share_of_its_oxygens_on_Hf": 0.5}}, "Si_O_Si_bridges": 41, "oxygens_on_one_Si": 14, "O_O_bonds": 0}, "structure_from_the_learned_potentials": {"cell_angstrom": [10.5, 10.5, 30.0], "elements": "O O O O O Si Si O Si Si Si Si O O O O O O Si O O O Si O Si Si O Si Si O O O O O O Si O O O O Si O O O O Si Si Si O O O Si Si Si O O O O O O O Si O O O Si O O Si Si O O Hf O O O Hf Hf O O O O Hf O O Hf O O Hf O Hf O O O Hf O O O O O Hf Hf O O O O O O O Hf O O O O O O O Hf Hf Hf Hf O O O O O Hf O O Hf Hf O O Hf Hf O O Hf Hf O Hf Hf O O O O Gd O O O Gd O O O V Gd Gd O O O V O O O Gd Gd", "tags": "0001110111010010110000111011001110100011000101001010110000100111100011111221121121211121112222111222211222222112111211222111222222121121121112211111111111111111111111", "positions_angstrom": [[0.65, 7.372, 8.895], [7.923, 1.244, 9.124], [8.606, 9.774, 6.111], [2.92, 2.705, 13.276], [7.524, 9.728, 13.819], [8.074, 6.786, 10.184], [7.054, 9.508, 6.554], [6.971, 6.958, 11.311], [8.129, 2.82, 9.499], [5.466, 7.295, 11.698], [3.577, 5.791, 7.486], [1.754, 10.495, 17.548], [9.646, 9.429, 8.419], [1.666, 3.479, 5.559], [9.0, 8.088, 10.408], [0.365, 2.667, 7.657], [0.235, 4.492, 12.395], [1.953, 6.404, 11.22], [6.63, 6.561, 7.289], [2.725, 1.775, 7.181], [2.504, 6.864, 6.887], [7.392, 6.573, 8.734], [3.868, 3.818, 12.606], [0.539, 0.997, 11.724], [6.922, 3.205, 12.168], [6.426, 0.661, 8.861], [5.481, 0.478, 10.151], [9.412, 4.382, 11.514], [10.016, 9.482, 6.851], [9.395, 3.806, 5.786], [9.394, 3.077, 10.499], [9.09, 5.581, 10.497], [5.02, 8.81, 11.504], [0.58, 0.2, 6.668], [4.908, 0.673, 12.74], [1.262, 1.297, 7.67], [8.175, 3.65, 8.099], [7.003, 2.709, 5.86], [6.866, 3.154, 10.533], [4.536, 6.348, 10.81], [0.353, 3.848, 6.51], [1.536, 0.612, 9.099], [5.041, 6.431, 7.578], [2.99, 10.399, 11.148], [3.737, 4.37, 6.74], [4.851, 10.16, 17.006], [5.783, 1.675, 6.169], [3.136, 2.977, 6.175], [7.465, 1.971, 13.075], [4.432, 2.27, 5.442], [5.468, 9.456, 18.363], [7.929, 3.869, 6.513], [3.115, 5.6, 10.509], [1.467, 0.237, 10.685], [6.676, 9.743, 8.127], [6.801, 7.912, 6.384], [5.627, 1.62, 7.804], [6.175, 0.134, 5.728], [5.473, 6.872, 13.306], [0.434, 5.36, 7.127], [0.163, 8.031, 6.434], [10.292, 8.534, 9.581], [5.368, 9.371, 15.678], [8.114, 4.288, 12.556], [3.207, 10.17, 16.945], [0.928, 6.899, 7.34], [2.892, 5.455, 8.918], [7.207, 5.324, 6.402], [4.616, 10.391, 11.411], [4.053, 6.511, 14.129], [3.373, 4.081, 11.089], [1.712, 6.812, 19.611], [1.192, 3.509, 13.819], [1.478, 0.203, 22.545], [10.223, 8.308, 24.555], [6.728, 6.53, 20.907], [6.932, 7.816, 19.011], [3.226, 1.619, 23.028], [4.776, 1.444, 19.198], [8.169, 1.21, 15.758], [6.727, 0.25, 24.5], [1.14, 9.34, 18.517], [10.224, 6.868, 23.031], [10.189, 6.542, 20.991], [6.823, 7.033, 17.004], [8.564, 5.196, 20.487], [4.974, 7.982, 22.741], [6.845, 9.204, 20.497], [1.498, 0.006, 20.459], [4.766, 3.982, 18.473], [4.975, 9.456, 24.13], [8.486, 5.454, 22.546], [3.225, 0.25, 24.501], [8.472, 7.98, 22.744], [1.339, 5.12, 20.429], [2.886, 1.667, 20.961], [8.599, 6.609, 19.066], [6.721, 8.308, 24.558], [4.975, 2.734, 22.738], [6.726, 5.499, 24.5], [4.975, 4.205, 24.128], [10.428, 7.739, 19.267], [10.24, 1.232, 20.914], [10.228, 5.499, 24.505], [3.225, 5.501, 24.503], [3.226, 8.31, 24.556], [8.486, 0.202, 22.546], [1.477, 5.453, 22.546], [10.227, 0.248, 24.503], [9.149, 0.006, 17.037], [10.136, 4.104, 20.182], [8.476, 2.731, 22.743], [5.234, 6.492, 18.911], [3.304, 4.372, 20.612], [3.299, 9.586, 20.54], [1.474, 7.981, 22.744], [8.676, 9.118, 18.567], [5.133, 10.358, 20.396], [3.224, 6.87, 23.03], [6.723, 6.87, 23.031], [1.476, 9.455, 24.131], [9.093, 8.747, 15.908], [1.732, 4.054, 18.485], [4.57, 6.141, 15.604], [4.98, 0.207, 22.545], [10.227, 3.058, 24.552], [8.476, 9.454, 24.13], [6.724, 3.06, 24.554], [1.478, 2.731, 22.741], [1.478, 4.204, 24.13], [8.58, 0.097, 20.387], [3.228, 3.059, 24.555], [1.91, 1.202, 18.656], [5.258, 5.102, 20.336], [6.724, 1.621, 23.03], [10.295, 9.215, 20.643], [6.928, 4.052, 19.96], [8.479, 4.205, 24.13], [3.22, 2.713, 19.293], [8.437, 1.148, 18.582], [5.589, 5.458, 17.132], [10.227, 1.618, 23.029], [4.976, 5.455, 22.544], [10.24, 9.033, 13.29], [5.474, 3.638, 12.752], [3.182, 7.801, 13.902], [9.306, 0.541, 13.148], [0.669, 6.968, 14.49], [1.393, 4.38, 15.585], [0.547, 0.38, 16.542], [6.57, 2.378, 18.344], [9.707, 3.75, 16.996], [0.28, 6.193, 17.464], [3.422, 5.156, 13.466], [9.78, 7.864, 14.529], [6.849, 7.972, 14.964], [8.475, 3.301, 15.28], [0.817, 9.194, 10.648], [6.791, 3.959, 16.57], [5.458, 1.151, 16.7], [0.657, 4.617, 17.161], [6.823, 1.243, 20.874], [10.214, 2.325, 14.19], [8.553, 6.808, 14.098], [6.111, 0.682, 14.484], [1.566, 7.921, 12.589]]}, "structure_after_r2SCAN": {"cell_angstrom": [10.5, 10.5, 30.0], "elements": "O O O O O Si Si O Si Si Si Si O O O O O O Si O O O Si O Si Si O Si Si O O O O O O Si O O O O Si O O O O Si Si Si O O O Si Si Si O O O O O O O Si O O O Si O O Si Si O O Hf O O O Hf Hf O O O O Hf O O Hf O O Hf O Hf O O O Hf O O O O O Hf Hf O O O O O O O Hf O O O O O O O Hf Hf Hf Hf O O O O O Hf O O Hf Hf O O Hf Hf O O Hf Hf O Hf Hf O O O O Gd O O O Gd O O O V Gd Gd O O O V O O O Gd Gd", "tags": "0001110111010010110000111011001110100011000101001010110000100111100011111221121121211121112222111222211222222112111211222111222222121121121112211111111111111111111111", "positions_angstrom": [[0.65, 7.372, 8.895], [7.923, 1.244, 9.124], [8.606, 9.774, 6.111], [2.942, 2.624, 13.249], [7.515, 9.607, 13.784], [8.086, 6.758, 10.179], [7.054, 9.508, 6.554], [7.006, 6.912, 11.329], [8.147, 2.816, 9.489], [5.487, 7.219, 11.674], [3.577, 5.791, 7.486], [1.746, 10.481, 17.407], [9.646, 9.429, 8.419], [1.666, 3.479, 5.559], [8.987, 8.072, 10.39], [0.365, 2.667, 7.657], [0.265, 4.49, 12.361], [2.02, 6.411, 11.238], [6.63, 6.561, 7.289], [2.725, 1.775, 7.181], [2.504, 6.864, 6.887], [7.392, 6.573, 8.734], [3.885, 3.738, 12.575], [0.616, 0.957, 11.795], [6.944, 3.145, 12.138], [6.426, 0.661, 8.861], [5.491, 0.442, 10.148], [9.435, 4.353, 11.498], [10.016, 9.482, 6.851], [9.395, 3.806, 5.786], [9.423, 3.057, 10.474], [9.098, 5.552, 10.482], [5.031, 8.733, 11.475], [0.58, 0.2, 6.668], [4.877, 0.589, 12.722], [1.262, 1.297, 7.67], [8.175, 3.65, 8.099], [7.003, 2.709, 5.86], [6.877, 3.158, 10.503], [4.594, 6.265, 10.762], [0.353, 3.848, 6.51], [1.536, 0.612, 9.099], [5.041, 6.431, 7.578], [3.0, 10.281, 11.096], [3.737, 4.37, 6.74], [4.852, 10.069, 16.948], [5.783, 1.675, 6.169], [3.136, 2.977, 6.175], [7.494, 1.879, 12.986], [4.432, 2.27, 5.442], [5.424, 9.37, 18.32], [7.929, 3.869, 6.513], [3.141, 5.563, 10.506], [1.481, 0.224, 10.684], [6.676, 9.743, 8.127], [6.801, 7.912, 6.384], [5.627, 1.62, 7.804], [6.175, 0.134, 5.728], [5.494, 6.744, 13.265], [0.434, 5.36, 7.127], [0.163, 8.031, 6.434], [10.279, 8.525, 9.578], [5.393, 9.262, 15.641], [8.136, 4.228, 12.542], [3.208, 10.102, 16.856], [0.928, 6.899, 7.34], [2.892, 5.455, 8.918], [7.207, 5.324, 6.402], [4.622, 10.315, 11.384], [4.07, 6.42, 14.102], [3.38, 4.031, 11.062], [1.665, 6.791, 19.475], [1.234, 3.49, 13.758], [1.437, 0.19, 22.411], [10.181, 8.296, 24.421], [6.694, 6.51, 20.796], [6.897, 7.763, 18.944], [3.184, 1.607, 22.895], [4.703, 1.383, 19.12], [8.304, 1.093, 15.59], [6.686, 0.237, 24.366], [1.016, 9.37, 18.359], [10.182, 6.855, 22.898], [10.157, 6.521, 20.87], [6.812, 6.94, 16.965], [8.54, 5.177, 20.383], [4.933, 7.97, 22.608], [6.814, 9.168, 20.42], [1.439, 0.004, 20.334], [4.742, 3.93, 18.426], [4.934, 9.443, 23.996], [8.444, 5.442, 22.412], [3.183, 0.238, 24.367], [8.43, 7.968, 22.61], [1.302, 5.107, 20.319], [2.81, 1.666, 20.847], [8.575, 6.58, 18.969], [6.68, 8.296, 24.424], [4.933, 2.721, 22.604], [6.685, 5.486, 24.367], [4.934, 4.193, 23.995], [10.386, 7.704, 19.142], [10.202, 1.195, 20.794], [10.186, 5.487, 24.371], [3.184, 5.488, 24.369], [3.184, 8.298, 24.422], [8.444, 0.19, 22.412], [1.436, 5.44, 22.412], [10.186, 0.236, 24.369], [9.217, -0.049, 16.97], [10.11, 4.093, 20.076], [8.434, 2.719, 22.609], [5.196, 6.444, 18.831], [3.258, 4.365, 20.511], [3.234, 9.584, 20.414], [1.433, 7.968, 22.611], [8.614, 9.074, 18.471], [5.086, 10.302, 20.297], [3.182, 6.858, 22.896], [6.681, 6.857, 22.898], [1.434, 9.443, 23.997], [9.208, 8.686, 15.876], [1.714, 4.05, 18.394], [4.585, 6.006, 15.56], [4.938, 0.194, 22.411], [10.185, 3.046, 24.419], [8.434, 9.442, 23.997], [6.682, 3.047, 24.42], [1.436, 2.718, 22.607], [1.436, 4.192, 23.996], [8.556, 0.03, 20.276], [3.186, 3.046, 24.421], [1.906, 1.187, 18.513], [5.21, 5.079, 20.257], [6.683, 1.609, 22.896], [10.266, 9.186, 20.515], [6.892, 4.045, 19.916], [8.437, 4.192, 23.996], [3.184, 2.687, 19.204], [8.497, 1.089, 18.478], [5.586, 5.373, 17.098], [10.185, 1.605, 22.895], [4.935, 5.443, 22.41], [10.154, 8.803, 13.243], [5.494, 3.568, 12.735], [3.286, 7.766, 13.9], [9.347, 0.433, 13.308], [0.868, 6.925, 14.507], [1.449, 4.357, 15.518], [0.584, 0.371, 16.347], [6.58, 2.303, 18.378], [9.713, 3.725, 16.912], [0.248, 6.209, 17.337], [3.421, 5.083, 13.42], [9.883, 7.669, 14.579], [6.883, 7.826, 14.898], [8.465, 3.322, 15.185], [0.781, 9.211, 10.63], [6.783, 3.88, 16.546], [5.501, 1.047, 16.669], [0.658, 4.612, 17.067], [6.795, 1.216, 20.699], [10.252, 2.361, 14.153], [8.675, 6.501, 14.306], [6.127, 0.607, 14.458], [1.671, 8.008, 12.566]]}, "run_times": ["melt and quench of 2 cells with the learned potential PET-MAD, 64 runs (166 atoms): 2,123 to 7,068 s each on 4 vCPUs (AMD EPYC, Intel Xeon).", "r²SCAN relaxation in VASP, 128 runs (166 atoms): 1,186 to 7,533 s each on 16 vCPUs (AMD EPYC, Intel Xeon).", "HSE06 single point in VASP, 4 runs (166 atoms): 1,596 to 2,105 s each on 16 vCPUs (AMD EPYC)."]}